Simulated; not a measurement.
{"formula": "Ba2HfO4", "space_group": "I4/mmm", "property": "lattice thermal conductivity", "of": {"temperature_K": 600}, "method": {"name": "the phonons' Boltzmann equation with three-phonon, four-phonon and isotope scattering, and wave-like tunnelling between branches, on forces from r²SCAN", "program": "The DFT code, phono3py 4.13 and FourPhonon 1.3, with our own scripts for the force constants", "known_error": "In our test of r²SCAN near 300 K on 7 crystals with such strongly damped phonons, it was typically a factor of 1.4 from the measured value, and mostly too low."}, "notes": ["The crystal is taken as perfectly ordered, and any mixing of its elements on one kind of site, as in a solid solution, would usually lower the conductivity, and greatly if their masses differ widely.", "The conductivity is a mean over directions, for the perfect lattice as it is at 0 K, whether or not that survives to this temperature.", "The force constants were fitted to the forces in 98 randomly displaced supercells, with Born charges found by perturbation theory with r²SCAN.", "The strongest bonds set the cubic forces' share, which says little of a loosely held atom.", "The carriers' medians are weighted by the heat that each mode carries, and that of the free path needn't be the product of the other two. These medians follow whichever modes still carry the heat, so more scattering can raise them.", "Branches are counted from the lowest at each wavevector.", "The phonons' mesh has 1,690 wavevectors, and a listed mode's share of the heat is that of all its equivalent wavevectors together. The modes nearest Γ also stand for the longer waves that the mesh misses, so their shares, and those of the lowest frequencies, depend on the mesh. The four-phonon rates are sampled at random, so the lifetime and share of a mode that is scattered mostly that way can be far off.", "Tunnelling between branches is in the conductivity, and is left out of the shares of the heat and of the medians.", "The grains' walls are taken to scatter every phonon. The values by axis within one grain have the bulk crystal's tunnelling.", "Wavevectors q are in the reciprocal axes of the conventional cell.", "The values leave out spin–orbit coupling.", "The remaining notes are on the crystal's structure and ground state.", "The gap in r²SCAN is typically 20 to 30% too narrow, by our tests."], "caution": "Some of these results are doubtful; see the notes after them.", "structure": {"cell": {"a": 4.166, "c": 13.482}, "sites": [["Ba", "4e", 0, 0, 0.3524], ["Hf", "2a", 0, 0, 0], ["O", "4c", 0, 0.5, 0], ["O", "4e", 0, 0, 0.1561]], "relaxed_in": "r²SCAN", "starting_structure": "a calculated one from the Materials Project"}, "values": {"conductivity_W_per_m_K": 2.3, "conductivity_by_axis_W_per_m_K": {"a": 2.5, "b": 2.5, "c": 1.9}, "isotopically_pure_conductivity_W_per_m_K": 2.3, "conductivity_in_100_nm_grains_W_per_m_K": 1.9, "conductivity_by_axis_within_one_100_nm_grain_W_per_m_K": {"a": 2.1, "b": 2.1, "c": 1.5}, "frequency_below_which_heat_is_carried_in_100_nm_grains_cm-1": {"50%": 86, "90%": 349}, "percent_of_heat_by_the_lowest_three_branches_in_100_nm_grains": 49, "lattice_thermal_diffusivity_mm2_per_s": 0.97, "isochoric_heat_capacity_MJ_per_m3_K": 2.37, "heat_carriers": {"median_free_path_nm": 9.3, "median_speed_km_per_s": 2.7, "median_lifetime_ps": 3.1, "percent_of_heat_capacity_that_carries_half_the_heat": 1.1}, "frequency_below_which_heat_is_carried_cm-1": {"50%": 57, "90%": 326}, "percent_of_heat_by_frequency_cm-1": {"0 to 50": 42, "50 to 100": 21, "100 to 150": 10, "150 to 200": 6, "200 to 250": 4, "250 to 300": 5, "300 to 350": 5, "350 to 400": 2, "400 to 450": 1, "450 to 500": 2, "over 500": 4}, "percent_of_heat_by_branch": {"1": 20, "2": 19, "3": 21, "4": 1, "5": 5, "6": 3, "7 to 21": 32}, "modes_that_carry_the_most_heat": [{"branch": 3, "at": "q = (1/13, 0, 1/5)", "equivalent_wavevectors": 8, "frequency_cm-1": 41, "speed_km_per_s": 5.1, "lifetime_ps": 15, "percent_of_heat": 5.4}, {"branch": 3, "at": "q = (1/13, 0, 0)", "equivalent_wavevectors": 4, "frequency_cm-1": 34, "speed_km_per_s": 5.4, "lifetime_ps": 15, "percent_of_heat": 4.0}, {"branch": 2, "at": "q = (1/13, 0, 0)", "equivalent_wavevectors": 4, "frequency_cm-1": 18, "speed_km_per_s": 2.9, "lifetime_ps": 47, "percent_of_heat": 3.4}, {"branch": 1, "at": "q = (1/13, 0, 1/5)", "equivalent_wavevectors": 8, "frequency_cm-1": 22, "speed_km_per_s": 2.7, "lifetime_ps": 28, "percent_of_heat": 3.0}, {"branch": 1, "at": "q = (1/13, 0, 0)", "equivalent_wavevectors": 4, "frequency_cm-1": 16, "speed_km_per_s": 2.6, "lifetime_ps": 39, "percent_of_heat": 2.4}, {"branch": 3, "at": "q = (1/13, 1/13, 1/5)", "equivalent_wavevectors": 8, "frequency_cm-1": 50, "speed_km_per_s": 4.8, "lifetime_ps": 6.5, "percent_of_heat": 1.9}, {"branch": 2, "at": "q = (0, 0, 1/5)", "equivalent_wavevectors": 2, "frequency_cm-1": 12, "speed_km_per_s": 2.5, "lifetime_ps": 89, "percent_of_heat": 1.8}, {"branch": 1, "at": "q = (0, 0, 1/5)", "equivalent_wavevectors": 2, "frequency_cm-1": 12, "speed_km_per_s": 2.5, "lifetime_ps": 89, "percent_of_heat": 1.8}], "heat_capacity_weighted_anharmonic_linewidth_percent_of_frequency": 7.6, "that_linewidth_without_four_phonon_scattering_percent": 5.0, "cubic_forces_at_classical_thermal_displacements_percent_of_harmonic": 22, "four_phonon_percent_of_heat_carrying_phonons_scattering": 23, "tunnelling_percent_of_conductivity": 18}, "ground_state": {"method": "r²SCAN", "program": "dft", "energy_above_hull_meV_per_atom": 0, "magnetic_order": "none"}, "notes_on_the_results": {"notes": ["The conductivity would be 28% higher without four-phonon scattering, and unchanged in the relaxation-time approximation.", "Our own correction for the longest sound waves, which phono3py's mesh samples poorly, gives 10% of the conductivity.", "Tunnelling isn't calculated again for the mean values without four-phonon scattering, with one isotope of each element and in grains, but is held at 0.42 W/(m K).", "By the fitted force constants, the lowest optical mode at Γ is 86 cm⁻¹, moving the atoms mostly perpendicular to c, with 99% of its kinetic energy on Ba; and the lowest mode of the waves that double the cell, at the zone-boundary point q = (0, 0, 1), is 46 cm⁻¹, moving the atoms mostly perpendicular to c, with 45% of its kinetic energy on Ba, 43% on Hf and 12% on O.", "At 600 K its phonons are strongly damped. Heat then also shifts their frequencies, which is left out, and can change the value by a third or more.", "A separate calculation of its harmonic spectrum, by frozen waves, found no imaginary mode at its own wavevectors."]}, "run_times": {"this_property": ["Drawing of randomly displaced supercells: 1 s on 4 vCPUs (AMD EPYC).", "r²SCAN single point, 102 runs: from 9 s (21 atoms, 12 k-points) to 34 s (35 atoms, 12 k-points) on 4 vCPUs, summing to 29 min.", "r²SCAN DFPT permittivity and Born charges with their ground state (7 atoms, 72 k-points, further k-points of its own for the field's response): 18 s on 4 vCPUs (AMD EPYC).", "phono3py and FourPhonon, phonon Boltzmann transport with three-phonon scattering and randomly sampled four-phonon processes, after a fit of force constants to given forces (7 atoms, 1,690 three-phonon q-points): 5.6 min on 16 vCPUs (AMD EPYC).", "Together these used 3.5 vCPU-hours."]}}